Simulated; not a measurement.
{"formula": "Cu2InGaTe2Se2", "space_group": "C2", "property": "point defect", "of": {"defect": "Mg on In's site"}, "method": {"name": "r²SCAN+rVV10 supercell at one k-point, searched from several starting structures in PBEsol, corrected for its size, and set against HSE06's band edges", "program": "VASP 6.6.1, with our DFT code for the band edges and the permittivity, and pydefect 0.10.1 for the correction", "known_error": "Twenty-four acceptors' levels were 0.26 eV from measured ones on average, and mostly too deep; formation energies were 0.5 eV off for Schottky and Frenkel pairs, nearly all in halides, and a like calculation of neutral oxygen vacancies was 0.8 eV off."}, "notes": ["Charges from +1 to −1 were calculated, in a supercell of 48 atoms whose images lie 11.0 Å apart. There, at one mean-value k-point, away from Γ, VASP relaxed eight defect structures with PBEsol, and then, with r²SCAN+rVV10, the best at each charge that the defect held. A relaxation stops, often at its first step in the second functional, once it is predicted to gain under 4 meV more in the first or 8 meV in the second, and that gain is counted. One that runs out of steps may have up to 50 meV left. The size correction (after Kumagai and Oba) uses a static permittivity of 12.0 to 12.6 by axis, from our DFT code's perturbation theory with r²SCAN. That functional gives this crystal a direct gap of only 0.38 eV, so the permittivity is a rough one, from a coarse k-mesh that avoids the points of high symmetry.", "Only the nearest neighbours are listed, so longer bonds may be left out.", "The remaining notes are on the crystal's structure and ground state.", "r²SCAN+rVV10 puts Cu's and Ag's filled d levels too high, so such a compound's gap is typically 0.6 to 1.1 eV too narrow, and can close.", "With spin–orbit coupling a gap in r²SCAN+rVV10 is usually too narrow, so it needn't be nearer the real one than the gap without."], "caution": "Some of these results are doubtful; see the notes after them.", "structure": {"cell": {"a": 8.336, "b": 11.744, "c": 5.893, "beta": 134.89}, "sites": [["Cu", "2a", 0, 0, 0], ["Cu", "2b", 0, 0.2748, 0.5], ["In", "2a", 0, 0.5055, 0], ["Ga", "2b", 0, 0.769, 0.5], ["Te", "4c", 0.2236, 0.1433, 0.9858], ["Se", "4c", 0.2354, 0.8826, 0.4725]], "relaxed_in": "r²SCAN+rVV10", "starting_structure": "a calculated one from the Materials Project"}, "values": {"host_band_gap_eV": 0.97, "stable_charges": [0, -1], "transition_levels": [{"charges": "0/-1", "above_valence_band_eV": 0.03, "below_conduction_band_eV": 0.94, "kind": "shallow acceptor"}], "formation_energy_with_fermi_level_at_valence_band_top_eV": {"0": 0.76, "-1": 0.79}, "formation_energy_with_fermi_level_in_mid_gap_eV": 0.31, "growth_for_these_energies": {"favours_the_defect": "most", "chemical_potentials_from_elements_at_0_K_eV": {"Mg": -2.47, "In": -1.19}, "in_equilibrium_with": ["the phases into which the crystal would decompose, in its place", "solid CuGaSe₂ from the Materials Project", "solid CuInTe₂ from the Materials Project", "solid CuTe from the Materials Project", "solid MgSe from the Materials Project", "solid Cu₂GaTe₃ from Alexandria"]}}, "ground_state": {"method": "r²SCAN+rVV10", "program": "our DFT code", "energy_above_hull_meV_per_atom": 34, "magnetic_order": "none"}, "notes_on_the_results": {"notes": ["Aligned by the mean electrostatic potential, HSE06's valence-band top lies 0.43 eV below r²SCAN+rVV10's, and its conduction-band bottom 0.20 eV above r²SCAN+rVV10's, whose gap is 0.35 eV with the supercell's settings. These values leave out spin–orbit coupling, which narrows the ground state's gap by 0.11 eV. Unless it is said below, a deep level stays put while those edges move, so its depth changes by that edge's shift.", "The level (0/−1) is shallow: no deeper state of its hole was found by a search that began in PBEsol, and a hydrogen-like model with a calculated band mass of 0.35 free-electron masses binds it by roughly 0.031 eV.", "At a charge of −1, it has 2 Se at 2.55 Å and 2 Te at 2.73 Å, where In had 2 Se at 2.63 Å and 2 Te at 2.77 Å.", "These energies put the crystal 34 meV per atom above its competing phases of other formulas, so it is taken as level with them, which narrows the chemical potentials' range or fixes them.", "With the Fermi level less than 0.18 eV below the conduction-band bottom its energy is below zero, so it would form until it had pushed the Fermi level back."]}, "run_times": {"this_property": ["Our DFT code, r²SCAN single point, 2 runs (8 atoms): 21 s (48 k-points) and 23 s (200 k-points) on 4 vCPUs.", "Our DFT code, r²SCAN single point with band energies (8 atoms, 128 k-points, bands at 180 k-points): 18 s on 16 vCPUs (AMD EPYC).", "Our DFT code, r²SCAN single point with band energies, 2 runs (8 atoms): 15 s (128 k-points, bands at 5 k-points) and 19 s (112 k-points, bands at 4 k-points) on 4 vCPUs.", "Our DFT code, HSE06 single point with band energies (8 atoms, 75 k-points, bands at 2 k-points): 2.3 min on 16 vCPUs (AMD EPYC).", "Our DFT code, HSE06 single point (8 atoms, 75 k-points): 77 s on 16 vCPUs (AMD EPYC).", "Our DFT code, r²SCAN DFPT permittivity and Born charges with their ground state (8 atoms, 45 k-points): 8.3 min on 4 vCPUs (Intel Xeon 6975P-C).", "Our DFT code, r²SCAN DFPT Γ-point phonons with their ground state (8 atoms, 45 k-points): 45 min on 4 vCPUs (Intel Xeon 6975P-C).", "pydefect, finite-size charge corrections, 7 runs: 2 to 3 s each on 4 vCPUs, summing to 18 s.", "Its runs, timed or not, include those on the perfect crystal, and any on an element, but not those behind its hull of competing phases."]}}